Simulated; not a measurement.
{"series": "F at the O vacancy of amorphous Al₂O₃ in a stack of amorphous Al₂O₃ on amorphous InGaZnO₄, by its depth at interface 1, amorphous InGaZnO₄ under amorphous Al₂O₃", "what_changes": "its depth, and with it the local bonds and strain, which differ from site to site", "about": "These values are gathered from the members' own records, and the series may have further members that aren't given here. A pair of members is compared in the methods that have both. The methods disagree on it if two put it in opposite orders, each by more than any stated margin, and it's otherwise too close to tell if one is within that margin. Signs are counted likewise. A percentage is null where the mean size is within the margin. Agreement between methods doesn't show that they're right.", "quantities": [{"quantity": "the binding energy against the free atoms or radicals, in eV, with the Fermi level at mid-gap in amorphous InGaZnO₄", "methods_and_checks": ["Plane-wave PAW DFT, with waves that fade out about a cutoff of 510 eV and end at 561, the one k-point (¼, ¼, ¼) and 0.01 eV of Gaussian smearing. The meta-GGA r²SCAN and the screened hybrid HSE06 each relaxed all the atoms, at a fixed lattice. The learned potential PET-MAD proposed the forms. Each defect is in its lowest held charge, and a group such as OH is whole unless a note says otherwise. A layer's band edges are calculated apart, in the same functional on a k-mesh, and lined up by the potential at its inner atoms. They are the bulk material's, and lack a thin layer's confinement, though a monolayer's are those of the lone sheet. A crystal's have r²SCAN's shift from spin–orbit coupling, which nothing else has, and a glass's lie in the tails of its bands. Against 10 measured activation energies of H₂'s reaction with dangling bonds and of the H's loss, with zero-point terms, HSE06 was 0.35 eV off on average (16% of their size). That missed our marks, but beat predicting no change between like cases. The others' mean misses were: HISS 0.36 eV (17%), r²SCAN 0.39 eV (18%). At the Si and Ge of a channel, its barriers counted from H₂ in the gas were on average 0.33 eV too low (21%), and its energies to free an H atom 0.48 eV too high (18%). Some of the measured barriers count from H₂ dissolved in the oxide, which could move that first error by 0.1 eV (6%) either way. Those are all in Si, SiGe, SiC or SiO₂, and no other material's, passivant's or step's energy was checked. r²SCAN's anharmonic X–H stretches were on average 2.6% from 12 measured ones, some of them on free surfaces. That failed our check, as it did no better between like cases than predicting no change. Against 10 measured levels of dangling bonds at Si and SiC under SiO₂, HSE06 was 0.58 eV off on average (28% of the gap). That failed our check, as it did no better between like cases than predicting no change. On Si its +1/0 levels were on average 0.31 eV too low (28%), and its 0/−1 levels 0.13 eV too high (12%). On SiC those of a C adatom over a second-layer C, which may not be the measured centre, were 2.01 eV too high (62%). Against 46 measured levels of main-group defects in bulk crystals, placed in the middle of such stacks' channels, HSE06 gave a value for 43, and was 0.13 eV off on average (7% of the gap). That missed our marks, but beat predicting no change between like cases. Against 24 measured levels of transition metals placed likewise, HSE06 was 0.18 eV off on average (13% of the gap). That passed our check. Against 9 measured levels in insulators, which are less surely assigned, HSE06 gave a value for 7, and was 0.54 eV off on average (8% of the insulator's calculated gap), mostly too low. That missed our marks, but beat predicting no change between like cases. Against 36 measured valence offsets at insulators, HSE06 was 0.73 eV off on average (36% of their size), mostly too low. That missed our marks, but beat predicting no change between like cases. HSE06's isotropic hyperfine couplings were a median of 22% from 9 measured ones. That missed our marks, but beat predicting no change between like cases. For amorphous Al₂O₃ on amorphous InGaZnO₄, the HSE06 barrier for holes from amorphous InGaZnO₄ into amorphous Al₂O₃, as a mean over its interfaces, is 1.21 eV (127%) under one laboratory's measurement, and has the opposite sign, so which side's band edge is the higher is probably wrong here."], "members": [{"member": "at a depth of 0.6 Å (O134, which was bonded to three Al)", "note": "At mid-gap HSE06 has the charge +2 when bare, and +1 with the passivant.", "HSE06": 3.3, "HISS": 3.34, "r²SCAN": 3.94}, {"member": "at a depth of 1.2 Å (O101, which was bonded to two Al and one Ga)", "note": "At mid-gap HSE06 has the charge +2 when bare, and +1 with the passivant. Bare: In HSE06's charge +2, +1 and 0 the atoms that have moved or rebonded reach nearly or right across the cell, so that form may need its own periodic images. Bare: In HSE06 these atoms have left their sites in the clean stack, by up to 1.8 Å: in charge +2, +1 and 0, Al178. The energies and levels of such a charge include that rearrangement. Bare: In charge +2 the atoms ended in different forms in HSE06 and r²SCAN, so part of their difference is one of structure. Bare: In HSE06's charge +2, +1 and 0 the stack has rebonded well beyond the defect, and an atom over 5 Å away has moved by over 1 Å. Its energy and levels include that rearrangement. With the passivant: In HSE06 these atoms have left their sites in the clean stack, by up to 1.6 Å: in charge +1, Al178. The energies and levels of such a charge include that rearrangement. With the passivant: In HSE06's charge +1 the stack has rebonded well beyond the defect, and an atom over 5 Å away has moved by over 1 Å. Its energy and levels include that rearrangement. ", "HSE06": 3.26, "HISS": 3.3, "r²SCAN": 3.8}, {"member": "at a depth of 2.0 Å (O122, which was bonded to two Al and one In)", "note": "At mid-gap HSE06 has the charge +2 when bare, and +1 with the passivant. Bare: In charge +2 the atoms ended in different forms in HSE06 and r²SCAN, so part of their difference is one of structure. ", "HSE06": 4.66, "HISS": 4.65, "r²SCAN": 5.34}, {"member": "at a depth of 5.1 Å (O79, which was bonded to four Al)", "note": "At mid-gap HSE06 has the charge +2 when bare, and +1 with the passivant. Bare: In r²SCAN charge +2 lies 0.55 eV lower, by its relaxation alone, once the defect has moved to a site nearby, which isn't counted here.", "HSE06": 4.83, "HISS": 4.96, "r²SCAN": 5.48}], "agreement": {"margin": 0.05, "all methods": {"on_each_member's_sign": {"agree": 4, "disagree": 0}, "on_each_pair's_order": {"agree": 5, "disagree": 0, "too_close_to_tell": 1}}, "HISS against HSE06": {"on_each_member's_sign": {"agree": 4, "disagree": 0}, "on_each_pair's_order": {"agree": 5, "disagree": 0, "too_close_to_tell": 1}, "mean_difference": 0.05, "mean_absolute_difference_as_percent_of_the_mean_size": 1.4, "mean_absolute_difference_in_changes_between_members_as_percent_of_their_mean_size": 6.9}, "r²SCAN against HSE06": {"on_each_member's_sign": {"agree": 4, "disagree": 0}, "on_each_pair's_order": {"agree": 5, "disagree": 0, "too_close_to_tell": 1}, "mean_difference": 0.628, "mean_absolute_difference_as_percent_of_the_mean_size": 15.6, "mean_absolute_difference_in_changes_between_members_as_percent_of_their_mean_size": 7.1}}}, {"quantity": "the energy that passivation takes up, in eV, with atoms exchanged with their elements and the Fermi level at mid-gap in amorphous InGaZnO₄", "methods_and_checks": ["Plane-wave PAW DFT, with waves that fade out about a cutoff of 510 eV and end at 561, the one k-point (¼, ¼, ¼) and 0.01 eV of Gaussian smearing. The meta-GGA r²SCAN and the screened hybrid HSE06 each relaxed all the atoms, at a fixed lattice. The learned potential PET-MAD proposed the forms. Each defect is in its lowest held charge, and a group such as OH is whole unless a note says otherwise. A layer's band edges are calculated apart, in the same functional on a k-mesh, and lined up by the potential at its inner atoms. They are the bulk material's, and lack a thin layer's confinement, though a monolayer's are those of the lone sheet. A crystal's have r²SCAN's shift from spin–orbit coupling, which nothing else has, and a glass's lie in the tails of its bands. Against 10 measured activation energies of H₂'s reaction with dangling bonds and of the H's loss, with zero-point terms, HSE06 was 0.35 eV off on average (16% of their size). That missed our marks, but beat predicting no change between like cases. The others' mean misses were: HISS 0.36 eV (17%), r²SCAN 0.39 eV (18%). At the Si and Ge of a channel, its barriers counted from H₂ in the gas were on average 0.33 eV too low (21%), and its energies to free an H atom 0.48 eV too high (18%). Some of the measured barriers count from H₂ dissolved in the oxide, which could move that first error by 0.1 eV (6%) either way. Those are all in Si, SiGe, SiC or SiO₂, and no other material's, passivant's or step's energy was checked. r²SCAN's anharmonic X–H stretches were on average 2.6% from 12 measured ones, some of them on free surfaces. That failed our check, as it did no better between like cases than predicting no change. Against 10 measured levels of dangling bonds at Si and SiC under SiO₂, HSE06 was 0.58 eV off on average (28% of the gap). That failed our check, as it did no better between like cases than predicting no change. On Si its +1/0 levels were on average 0.31 eV too low (28%), and its 0/−1 levels 0.13 eV too high (12%). On SiC those of a C adatom over a second-layer C, which may not be the measured centre, were 2.01 eV too high (62%). Against 46 measured levels of main-group defects in bulk crystals, placed in the middle of such stacks' channels, HSE06 gave a value for 43, and was 0.13 eV off on average (7% of the gap). That missed our marks, but beat predicting no change between like cases. Against 24 measured levels of transition metals placed likewise, HSE06 was 0.18 eV off on average (13% of the gap). That passed our check. Against 9 measured levels in insulators, which are less surely assigned, HSE06 gave a value for 7, and was 0.54 eV off on average (8% of the insulator's calculated gap), mostly too low. That missed our marks, but beat predicting no change between like cases. Against 36 measured valence offsets at insulators, HSE06 was 0.73 eV off on average (36% of their size), mostly too low. That missed our marks, but beat predicting no change between like cases. HSE06's isotropic hyperfine couplings were a median of 22% from 9 measured ones. That missed our marks, but beat predicting no change between like cases. For amorphous Al₂O₃ on amorphous InGaZnO₄, the HSE06 barrier for holes from amorphous InGaZnO₄ into amorphous Al₂O₃, as a mean over its interfaces, is 1.21 eV (127%) under one laboratory's measurement, and has the opposite sign, so which side's band edge is the higher is probably wrong here."], "members": [{"member": "at a depth of 0.6 Å (O134, which was bonded to three Al)", "note": "At mid-gap HSE06 has the charge +2 when bare, and +1 with the passivant.", "HSE06": -2.52, "HISS": -2.69, "r²SCAN": -3.09}, {"member": "at a depth of 1.2 Å (O101, which was bonded to two Al and one Ga)", "note": "At mid-gap HSE06 has the charge +2 when bare, and +1 with the passivant. Bare: In HSE06's charge +2, +1 and 0 the atoms that have moved or rebonded reach nearly or right across the cell, so that form may need its own periodic images. Bare: In HSE06 these atoms have left their sites in the clean stack, by up to 1.8 Å: in charge +2, +1 and 0, Al178. The energies and levels of such a charge include that rearrangement. Bare: In charge +2 the atoms ended in different forms in HSE06 and r²SCAN, so part of their difference is one of structure. Bare: In HSE06's charge +2, +1 and 0 the stack has rebonded well beyond the defect, and an atom over 5 Å away has moved by over 1 Å. Its energy and levels include that rearrangement. With the passivant: In HSE06 these atoms have left their sites in the clean stack, by up to 1.6 Å: in charge +1, Al178. The energies and levels of such a charge include that rearrangement. With the passivant: In HSE06's charge +1 the stack has rebonded well beyond the defect, and an atom over 5 Å away has moved by over 1 Å. Its energy and levels include that rearrangement. ", "HSE06": -2.49, "HISS": -2.65, "r²SCAN": -2.94}, {"member": "at a depth of 2.0 Å (O122, which was bonded to two Al and one In)", "note": "At mid-gap HSE06 has the charge +2 when bare, and +1 with the passivant. Bare: In charge +2 the atoms ended in different forms in HSE06 and r²SCAN, so part of their difference is one of structure. ", "HSE06": -3.88, "HISS": -4.01, "r²SCAN": -4.49}, {"member": "at a depth of 5.1 Å (O79, which was bonded to four Al)", "note": "At mid-gap HSE06 has the charge +2 when bare, and +1 with the passivant. Bare: In r²SCAN charge +2 lies 0.55 eV lower, by its relaxation alone, once the defect has moved to a site nearby, which isn't counted here.", "HSE06": -4.05, "HISS": -4.31, "r²SCAN": -4.63}], "agreement": {"margin": 0.05, "all methods": {"on_each_member's_sign": {"agree": 4, "disagree": 0}, "on_each_pair's_order": {"agree": 5, "disagree": 0, "too_close_to_tell": 1}}, "HISS against HSE06": {"on_each_member's_sign": {"agree": 4, "disagree": 0}, "on_each_pair's_order": {"agree": 5, "disagree": 0, "too_close_to_tell": 1}, "mean_difference": -0.18, "mean_absolute_difference_as_percent_of_the_mean_size": 5.6, "mean_absolute_difference_in_changes_between_members_as_percent_of_their_mean_size": 6.6}, "r²SCAN against HSE06": {"on_each_member's_sign": {"agree": 4, "disagree": 0}, "on_each_pair's_order": {"agree": 5, "disagree": 0, "too_close_to_tell": 1}, "mean_difference": -0.552, "mean_absolute_difference_as_percent_of_the_mean_size": 17.1, "mean_absolute_difference_in_changes_between_members_as_percent_of_their_mean_size": 8.1}}}]}